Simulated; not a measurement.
{"material": "amorphous SiO₂/largely crystalline HfO₂ with an oxide layer of 75% Sn and 25% W", "family": "dipole layers between amorphous silica and largely crystalline hafnia", "design": {"dopant": "Sn", "codopant": "W", "share": 25}, "added_cations_1e14_per_cm2": {"Sn": 5.44, "W": 1.81}, "method": "Learned potentials made this structure. NEP89 quenched the two films, and PET-MAD relaxed them, and then, with every mass set to 25 u, melted the middle of the stack at 5000 K, held it at 3200 K for 4.5 ps, cooled it to 1400 K in 9 ps and then to 100 K, and relaxed it. r²SCAN at 500 eV (PAW, Γ point, dipole correction) then relaxed it for up to 12 steps, towards 0.12 eV/Å. Atoms tagged 0 stayed where the potentials put them, and those tagged 2 moved as one body. The undoped stacks' and crystalline oxides' values were calculated beforehand in the DFT code, with the same PAW files. A threshold shift is the vacuum step of a blank, which is the same stack with a layer of HfO₂, less this stack's.", "check_against_measurements": "This method missed its check: for six elements, differences between mean shifts were 0.32 V off, where 0.25 was allowed and predicting no change gives 0.44. That supports a large change's direction, and not its size. The other quantities are unchecked. No measured shift was compared for Sn. No measured shift was compared for W.", "limits": "There is no silicon channel, gate metal or fixed charge, and the layer was put at the interface by hand. The potentials have no explicit long-range electrostatics. PET-MAD's energies favour large dipoles more than r²SCAN's do, so it probably exaggerates differences between layers. The slab's free faces can set its gap. The melt's height is fixed by an assumed volume for each oxide, which the added thickness mostly repeats.", "note": "This is one small glass. Its step scatters from glass to glass by 0.6 to 1.2 V, depending on the layer, so only the mean of many is a prediction. A state's shares are as the DFT code divides it among the atoms, and another division would give other shares.", "zero_of_the_shifts": "The blank only adds HfO₂ to HfO₂, which should shift nothing, yet its vacuum step lies 0.26 ± 0.05 V from that of the stack with no layer, for an unknown cause. So the zero of these shifts is unsure by about that much, and those from the blank were mostly more negative than the measured ones. This layer's mean shift is negative from the blank and positive from the stack with no layer, so the calculation doesn't show which way it moves a threshold.", "threshold_shift_of_all_cells_V": {"mean": -0.111, "standard_error": 0.076, "cells": 116, "mean_from_the_stack_with_no_layer": 0.153}, "r2SCAN": {"vacuum_step_hafnia_less_silica_eV": -2.061, "slab_gap_eV": 2.892, "highest_filled_state_shares": {"Si": 0.01, "O": 0.97, "Hf": 0.0, "Sn": 0.03, "W": 0.0}, "lowest_empty_state_shares": {"Si": 0.01, "O": 0.5, "Hf": 0.05, "Sn": 0.23, "W": 0.21}, "threshold_shift_V": 0.129, "largest_force_left_eV_per_angstrom": 0.115, "dopants": {"Sn": {"effective_coordination_number": 4.88, "oxygen_bond_angstrom": 2.026, "share_of_its_oxygens_on_Si": 0.21, "share_of_its_oxygens_on_Hf": 0.58}, "W": {"effective_coordination_number": 4.22, "oxygen_bond_angstrom": 1.808, "share_of_its_oxygens_on_Si": 0.0, "share_of_its_oxygens_on_Hf": 0.67}}, "Si_O_Si_bridges": 44, "oxygens_on_one_Si": 8, "O_O_bonds": 0}, "structure_from_the_learned_potentials": {"cell_angstrom": [10.5, 10.5, 30.0], "elements": "Si O O O O Si Si O O O Si O Si O O Si Si O Si Si O O O O O O O Si O O Si O O O O O O O Si O Si Si O O Si O Si O O O O Si O O O O Si O O O Si O O Si O O Si O O Si Si Si O Hf Hf O O O O O O O O Hf O Hf O O O O O Hf O Hf O Hf O O O O O Hf Hf O O Hf Hf O O O O O Hf Hf O O O O Hf Hf O O O O Hf Hf O O O O Hf Hf O O Hf Hf O Hf Hf O O O Hf O Sn O O Sn O Sn O O O Sn O O Sn O O W O Sn O O O O O O W O", "tags": "00000101101101110010101010110010110000110110010101101101111000011010010022122212111111222121212112212111221211122211112212211211122222211221221111111111111111111111111111", "positions_angstrom": [[2.89, 8.423, 5.907], [7.888, 6.806, 6.255], [8.286, 2.009, 7.234], [9.665, 8.575, 5.759], [4.387, 8.602, 5.332], [7.18, 0.865, 17.426], [6.776, 9.222, 8.789], [3.199, 1.808, 10.161], [0.76, 4.377, 13.002], [8.072, 8.752, 7.925], [9.147, 10.018, 12.485], [10.379, 5.045, 10.587], [1.938, 3.24, 6.974], [7.476, 10.462, 9.532], [8.612, 5.876, 13.049], [8.953, 5.551, 10.043], [1.843, 8.073, 8.448], [3.144, 2.26, 6.494], [8.115, 7.112, 12.157], [1.388, 6.0, 6.449], [5.747, 1.21, 10.832], [4.971, 0.527, 5.742], [2.016, 9.197, 12.489], [1.742, 9.541, 5.55], [5.522, 5.947, 9.891], [8.966, 5.626, 8.444], [8.671, 7.029, 10.624], [6.228, 4.487, 9.864], [0.643, 9.047, 7.907], [0.4, 2.81, 6.67], [10.01, 1.37, 10.318], [2.182, 4.626, 6.211], [4.013, 7.581, 11.498], [7.686, 4.657, 10.564], [7.006, 9.18, 5.497], [5.868, 2.868, 6.186], [1.496, 6.551, 7.98], [10.315, 5.756, 6.151], [2.427, 7.973, 11.54], [6.013, 8.434, 9.948], [8.16, 8.385, 6.33], [7.326, 0.891, 10.838], [9.846, 6.444, 17.479], [10.125, 0.452, 6.279], [8.85, 5.644, 6.82], [0.734, 2.317, 10.787], [0.329, 9.528, 6.369], [5.966, 10.04, 14.828], [4.987, 1.571, 8.246], [8.515, 2.002, 10.568], [2.041, 8.307, 9.997], [9.874, 1.693, 7.251], [10.018, 10.457, 11.144], [7.706, 0.266, 12.282], [2.157, 7.042, 5.472], [6.49, 7.094, 12.127], [5.466, 7.247, 10.879], [2.367, 4.285, 10.965], [8.737, 8.477, 12.7], [5.635, 9.435, 7.662], [4.702, 1.822, 6.653], [6.578, 3.609, 8.548], [3.113, 8.473, 7.524], [1.143, 5.12, 11.607], [8.134, 1.982, 16.764], [1.97, 3.516, 8.559], [2.056, 2.956, 10.088], [10.328, 1.296, 8.736], [8.047, 4.34, 6.356], [4.769, 2.016, 9.826], [7.188, 3.207, 7.078], [5.518, 9.542, 6.048], [3.458, 2.076, 22.841], [10.457, 0.606, 24.234], [10.475, 9.801, 20.363], [6.953, 2.075, 22.845], [5.202, 4.563, 24.61], [5.208, 7.004, 24.661], [5.008, 8.367, 20.976], [5.209, 9.812, 24.607], [8.143, 6.109, 19.974], [8.812, 8.748, 20.974], [9.182, 0.854, 20.711], [3.64, 9.73, 20.605], [1.972, 3.301, 17.097], [3.396, 4.537, 20.386], [10.454, 4.603, 22.653], [10.452, 7.327, 22.848], [10.462, 9.854, 22.649], [4.038, 2.289, 14.859], [1.71, 9.81, 24.604], [5.228, 7.532, 18.93], [3.454, 4.604, 22.655], [1.006, 5.137, 17.636], [10.455, 2.078, 22.847], [6.934, 4.732, 20.543], [1.729, 9.05, 20.984], [3.455, 7.324, 22.851], [8.703, 4.563, 24.609], [7.235, 1.096, 19.049], [6.96, 7.323, 22.842], [2.317, 1.798, 18.345], [6.614, 8.53, 15.906], [0.723, 1.051, 19.301], [1.709, 1.751, 24.657], [3.458, 0.605, 24.232], [5.367, 2.027, 19.45], [8.701, 7.007, 24.668], [4.878, 8.674, 16.964], [5.076, 5.789, 20.064], [8.561, 3.444, 21.027], [3.461, 9.849, 22.65], [6.956, 5.857, 24.238], [8.704, 3.193, 23.136], [6.78, 3.66, 18.863], [3.768, 3.247, 18.911], [6.882, 7.062, 17.61], [8.682, 8.109, 15.791], [6.954, 0.608, 24.236], [8.705, 8.443, 23.133], [5.506, 0.55, 20.855], [1.703, 4.559, 24.609], [8.709, 9.816, 24.601], [4.351, 6.104, 17.442], [8.126, 3.839, 17.261], [1.705, 8.44, 23.133], [1.625, 3.225, 20.888], [2.91, 0.446, 17.039], [3.597, 0.888, 19.526], [5.203, 1.756, 24.663], [5.204, 3.195, 23.136], [5.208, 8.441, 23.134], [1.699, 7.002, 24.663], [6.956, 9.853, 22.652], [10.45, 5.855, 24.239], [7.35, 10.289, 20.647], [2.072, 5.435, 19.253], [1.706, 3.193, 23.133], [3.452, 5.855, 24.24], [10.006, 3.784, 18.502], [8.703, 1.756, 24.663], [6.956, 4.601, 22.654], [10.23, 2.683, 20.268], [8.81, 4.576, 15.629], [2.846, 8.846, 16.953], [10.007, 8.832, 18.59], [10.008, 10.345, 13.792], [2.304, 3.271, 15.038], [1.679, 7.178, 16.989], [8.429, 7.646, 18.822], [3.153, 9.573, 14.966], [5.574, 1.258, 17.264], [0.991, 4.763, 15.545], [4.509, 0.576, 15.596], [5.824, 6.757, 15.017], [6.834, 8.816, 19.376], [1.447, 10.274, 14.078], [0.813, 9.439, 16.106], [1.328, 1.727, 14.332], [5.042, 5.453, 15.943], [3.66, 4.874, 14.964], [10.0, 5.228, 14.252], [5.233, 3.354, 21.024], [5.045, 3.528, 10.384], [3.404, 8.555, 18.921], [0.274, 7.121, 14.661], [6.22, 4.19, 16.324], [1.579, 6.638, 11.936], [10.387, 7.856, 16.226], [7.562, 9.888, 17.059]]}, "structure_after_r2SCAN": {"cell_angstrom": [10.5, 10.5, 30.0], "elements": "Si O O O O Si Si O O O Si O Si O O Si Si O Si Si O O O O O O O Si O O Si O O O O O O O Si O Si Si O O Si O Si O O O O Si O O O O Si O O O Si O O Si O O Si O O Si Si Si O Hf Hf O O O O O O O O Hf O Hf O O O O O Hf O Hf O Hf O O O O O Hf Hf O O Hf Hf O O O O O Hf Hf O O O O Hf Hf O O O O Hf Hf O O O O Hf Hf O O Hf Hf O Hf Hf O O O Hf O Sn O O Sn O Sn O O O Sn O O Sn O O W O Sn O O O O O O W O", "tags": "00000101101101110010101010110010110000110110010101101101111000011010010022122212111111222121212112212111221211122211112212211211122222211221221111111111111111111111111111", "positions_angstrom": [[2.89, 8.423, 5.907], [7.888, 6.806, 6.255], [8.286, 2.009, 7.234], [9.665, 8.575, 5.759], [4.387, 8.602, 5.332], [7.238, 0.959, 17.536], [6.776, 9.222, 8.789], [3.214, 1.808, 10.166], [0.765, 4.385, 13.002], [8.072, 8.752, 7.925], [9.213, 10.02, 12.466], [10.409, 5.035, 10.57], [1.938, 3.24, 6.974], [7.477, 10.465, 9.524], [8.665, 5.902, 13.127], [8.976, 5.539, 10.042], [1.843, 8.073, 8.448], [3.144, 2.26, 6.494], [8.177, 7.115, 12.192], [1.388, 6.0, 6.449], [5.76, 1.194, 10.842], [4.971, 0.527, 5.742], [2.082, 9.172, 12.532], [1.742, 9.541, 5.55], [5.564, 5.936, 9.932], [8.966, 5.626, 8.444], [8.714, 7.008, 10.656], [6.257, 4.472, 9.877], [0.643, 9.047, 7.907], [0.4, 2.81, 6.67], [10.025, 1.369, 10.314], [2.182, 4.626, 6.211], [4.049, 7.562, 11.514], [7.721, 4.633, 10.572], [7.006, 9.18, 5.497], [5.868, 2.868, 6.186], [1.496, 6.551, 7.98], [10.315, 5.756, 6.151], [2.463, 7.959, 11.544], [6.038, 8.422, 9.953], [8.16, 8.385, 6.33], [7.341, 0.872, 10.842], [9.91, 6.51, 17.533], [10.125, 0.452, 6.279], [8.85, 5.644, 6.82], [0.748, 2.311, 10.792], [0.329, 9.528, 6.369], [6.025, 10.155, 14.904], [4.987, 1.571, 8.246], [8.53, 1.986, 10.591], [2.069, 8.302, 10.003], [9.874, 1.693, 7.251], [10.054, 10.439, 11.109], [7.746, 0.221, 12.271], [2.157, 7.042, 5.472], [6.55, 7.116, 12.149], [5.511, 7.245, 10.904], [2.385, 4.272, 10.974], [8.844, 8.474, 12.718], [5.635, 9.435, 7.662], [4.702, 1.822, 6.653], [6.578, 3.609, 8.548], [3.113, 8.473, 7.524], [1.162, 5.114, 11.602], [8.202, 2.083, 16.91], [1.97, 3.516, 8.559], [2.067, 2.951, 10.085], [10.328, 1.296, 8.736], [8.047, 4.34, 6.356], [4.786, 2.005, 9.83], [7.188, 3.207, 7.078], [5.518, 9.542, 6.048], [3.496, 2.088, 22.922], [10.495, 0.618, 24.315], [10.513, 9.829, 20.448], [6.991, 2.088, 22.926], [5.24, 4.575, 24.692], [5.246, 7.017, 24.743], [5.046, 8.388, 21.049], [5.247, 9.825, 24.688], [8.179, 6.1, 19.964], [8.859, 8.755, 21.047], [9.21, 0.87, 20.818], [3.672, 9.75, 20.685], [1.997, 3.316, 17.15], [3.436, 4.562, 20.444], [10.492, 4.616, 22.735], [10.49, 7.339, 22.93], [10.5, 9.867, 22.731], [4.16, 2.398, 15.036], [1.748, 9.822, 24.686], [5.278, 7.566, 18.998], [3.492, 4.617, 22.736], [1.055, 5.166, 17.676], [10.493, 2.091, 22.929], [6.968, 4.75, 20.616], [1.763, 9.063, 21.063], [3.493, 7.337, 22.932], [8.741, 4.576, 24.69], [7.269, 1.131, 19.163], [6.997, 7.335, 22.923], [2.338, 1.828, 18.431], [6.687, 8.657, 15.972], [0.755, 1.083, 19.402], [1.747, 1.764, 24.738], [3.496, 0.618, 24.313], [5.393, 2.047, 19.54], [8.739, 7.02, 24.75], [4.954, 8.781, 17.06], [5.118, 5.814, 20.119], [8.598, 3.475, 21.107], [3.499, 9.862, 22.731], [6.994, 5.869, 24.319], [8.742, 3.206, 23.217], [6.82, 3.679, 18.946], [3.796, 3.263, 18.984], [6.937, 7.137, 17.652], [8.741, 8.22, 15.861], [6.992, 0.62, 24.317], [8.743, 8.455, 23.214], [5.532, 0.567, 20.94], [1.741, 4.572, 24.691], [8.747, 9.828, 24.682], [4.412, 6.194, 17.457], [8.202, 3.942, 17.373], [1.742, 8.453, 23.214], [1.669, 3.264, 20.969], [2.95, 0.476, 17.136], [3.614, 0.912, 19.613], [5.241, 1.769, 24.745], [5.242, 3.208, 23.217], [5.246, 8.454, 23.216], [1.737, 7.014, 24.744], [6.994, 9.865, 22.734], [10.488, 5.868, 24.32], [7.383, 10.31, 20.738], [2.14, 5.451, 19.271], [1.744, 3.206, 23.215], [3.49, 5.867, 24.322], [10.085, 3.847, 18.609], [8.741, 1.768, 24.744], [6.994, 4.613, 22.735], [10.27, 2.717, 20.363], [9.021, 4.571, 15.751], [2.929, 8.885, 17.008], [10.039, 8.888, 18.657], [10.091, 10.417, 13.75], [2.41, 3.329, 15.109], [1.73, 7.266, 17.055], [8.475, 7.684, 18.879], [3.224, 9.622, 15.039], [5.629, 1.337, 17.361], [1.165, 4.866, 15.553], [4.552, 0.643, 15.703], [5.878, 6.922, 15.05], [6.881, 8.837, 19.46], [1.518, 10.289, 14.097], [0.856, 9.512, 16.11], [1.538, 1.74, 14.354], [5.149, 5.574, 15.961], [3.804, 4.928, 14.985], [10.094, 5.27, 14.298], [5.268, 3.383, 21.101], [5.077, 3.512, 10.402], [3.455, 8.586, 18.988], [0.306, 7.174, 14.731], [6.373, 4.362, 16.377], [1.6, 6.632, 11.939], [10.439, 7.933, 16.288], [7.62, 9.986, 17.15]]}, "run_times": ["melt and quench of 2 cells with the learned potential PET-MAD, 64 runs (170 atoms): 2,104 to 5,144 s each on 4 vCPUs (AMD EPYC, Intel Xeon).", "r²SCAN relaxation, 128 runs (170 atoms): 124 to 938 s each on 16 vCPUs (AMD EPYC, Intel Xeon).", "HSE06 single point, 3 runs (170 atoms): 432 to 1,078 s each on 16 vCPUs (AMD EPYC, Intel Xeon)."]}